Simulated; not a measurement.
{"formula": "Ba2MgBi2", "space_group": "Cmc2_1", "property": "surface energy and band edges", "of": {"face": "(0 2 1)", "terminations": ["half a plane of BaBi, with Mg at 0.64 Å beneath it as cut", "half a plane of BaBi, with BaBi at 2.22 Å and Ba at 2.33 Å beneath it as cut"]}, "method": {"name": "r²SCAN+rVV10 on a slab, with HSE06 for the band edges that are marked so", "program": "dft", "known_error": "We haven't tested such a face's values against measurement."}, "notes": ["The cut leaves half of one plane on each side, and a face that ends in a whole plane can have very different values.", "The slab's two sides differ, so its energy and stress are their means, and any pair of numbers is in the order of the terminations.", "The slab is bare and stoichiometric. A learned potential (PET-OMat) chose its cut and starting positions, from which r²SCAN+rVV10 relaxed it, with its middle held. A reconstruction may have been missed.", "The remaining notes are on the crystal's structure and ground state.", "The ground state's two gaps alone don't show whether spin–orbit coupling has inverted the bands.", "Without spin–orbit coupling, the gap in r²SCAN+rVV10 of a compound of Pb, Bi or Po can be far wider than the real one, as it is in PbTe and Bi₂Te₃.", "With spin–orbit coupling a gap in r²SCAN+rVV10 is usually too narrow, unless the bands are inverted, so it needn't be nearer the real one than the gap without."], "caution": "Some of these results are doubtful; see the notes after them.", "structure": {"cell": {"a": 4.996, "b": 18.659, "c": 8.538}, "sites": [["Ba", "4a", 0, 0.0325, 0], ["Ba", "4a", 0, 0.205, 0.3254], ["Mg", "4a", 0, 0.4076, 0.148], ["Bi", "4a", 0, 0.1686, 0.7278], ["Bi", "4a", 0, 0.4372, 0.7929]], "relaxed_in": "r²SCAN+rVV10", "starting_structure": "a calculated one from the Open Quantum Materials Database", "slab": {"atoms": 60, "thickness_A": 18.9, "surface_cell": {"a": 9.99, "b": 12.89, "gamma": 101.2}}}, "values": {"mean_surface_energy_J_per_m2": 0.68, "ionisation_energy_eV": null, "electron_affinity_eV": null, "mean_tensile_surface_stress_averaged_over_directions_N_per_m": 0.0, "outer_atoms_move_out_from_slab_middle_A": [{"Bi": 0.24, "Ba": -0.01}, {"Bi": -0.82, "Ba": -0.01}]}, "ground_state": {"method": "r²SCAN+rVV10", "program": "dft", "energy_above_hull_meV_per_atom": 0, "magnetic_order": "none"}, "notes_on_the_results": {"notes": ["Once relaxed, the slab seems to have an electric field inside, which tilts its levels from one face to the other. So its levels are unreliable, and aren't given as values.", "Relaxing moves Bi atoms by up to 1.0 Å, so the values are of a face that has rearranged, and may no longer end as it was cut.", "The slab has a gap of at most 0.2 eV, because its faces have states of their own or charge passes between them. Moments or a larger reconstruction could widen the gap and lower the energy.", "The cut breaks 7.1 Ba–Bi (3.44 to 3.58 Å) and 3.2 Mg–Bi (2.95 to 3.15 Å) bonds per nm², besides 7.9 Ba–Mg (3.64 to 4.07 Å) and 0.8 Ba–Ba (4.25 Å) contacts, for the two new faces together.", "The values leave out spin–orbit coupling, which takes the crystal's gap from 0.85 to 0.43 eV, and can move both band edges. If it inverts the bands, the real face may have states that cross the gap.", "Another cut of this face, which the learned potential puts about as low or lower, wasn't calculated to the end or failed a check."]}, "run_times": {"this_property": ["The learned potential PET-OMat, first guess at the structure, which DFT may not use (10 atoms): 13 s on 4 vCPUs (AMD EPYC).", "The learned potential PET-OMat, screening and relaxations of candidate slabs, 5 runs (at most 128 atoms): from 30 s (1 face) to 3.9 min (13 faces) on 16 vCPUs (AMD EPYC), summing to 7.2 min.", "r²SCAN+rVV10 relaxation in a fixed cell, 6 runs (cell with vacuum): from 23 s (20 atoms, 15 k-points, 4 steps) to 2.8 min (60 atoms, 6 k-points, 6 steps) on 16 vCPUs (AMD EPYC), summing to 8.1 min.", "r²SCAN+rVV10 single point, 23 runs: from 15 s (20 atoms, 36 k-points) to 4.8 min (60 atoms, 30 k-points, cell with vacuum) on 16 vCPUs (AMD EPYC), summing to 28 min.", "r²SCAN+rVV10 single point, 4 runs: from 20 s (20 atoms, 8 k-points, cell with vacuum) to 34 s (10 atoms, 96 k-points) on 4 vCPUs (AMD EPYC), summing to 1.8 min.", "r²SCAN+rVV10 single point with band energies, 3 runs (cell with vacuum): from 59 s (30 atoms, 24 k-points, bands at 22 k-points) to 3.5 min (80 atoms, 8 k-points, bands at 10 k-points) on 16 vCPUs (AMD EPYC), summing to 8.0 min.", "r²SCAN+rVV10 single point with band energies (10 atoms, 48 k-points, bands at 1 k-point): 14 s on 4 vCPUs (AMD EPYC).", "HSE06 single point with band energies (10 atoms, 48 k-points, bands at 2 k-points): 40 s on 32 vCPUs (AMD EPYC).", "HSE06 single point, 3 runs (cell with vacuum): from 52 s (20 atoms, 8 k-points) to 3.4 min (40 atoms, 4 k-points) on 16 vCPUs (AMD EPYC), summing to 5.9 min.", "Together these used 16 vCPU-hours.", "These runs were for 6 cuts of its faces together."]}}